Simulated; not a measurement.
{"formula": "Cs3Rb2KI6", "space_group": "C2/m", "property": "Bader charges", "method": {"name": "r²SCAN+rVV10, with Bader's analysis of the density", "program": "our DFT code", "known_error": "In our tests on over 100 crystals, our DFT code's and VASP's mean charges of an element differed by 0.01 e in the median, and by about 0.3 e at most, in perchlorates, where our DFT code's match a calculation with all the electrons."}, "notes": ["A Bader charge is not an oxidation state: in a salt it's usually smaller, and in an alloy it also counts how the atoms share the space.", "Our own script averages the atoms' charges, and gives any maximum of the density on a bond between two like atoms of a non-metal or metalloid to those atoms.", "The values leave out spin–orbit coupling.", "The remaining notes are on the crystal's structure and ground state.", "The gap of a halide in r²SCAN+rVV10 is typically 25 to 35% too narrow, by our tests.", "With spin–orbit coupling a gap in r²SCAN+rVV10 is usually too narrow, so it needn't be nearer the real one than the gap without."], "structure": {"cell": {"a": 22.972, "b": 5.241, "c": 10.556, "beta": 103.82}, "sites": [["Cs", "2a", 0, 0, 0], ["Cs", "4i", 0.3319, 0, 0.6651], ["Rb", "4i", 0.3346, 0, 0.1678], ["K", "2c", 0, 0, 0.5], ["I", "4i", 0.1597, 0, 0.5898], ["I", "4i", 0.1704, 0, 0.0754], ["I", "4i", 0.498, 0, 0.2667]], "relaxed_in": "r²SCAN+rVV10", "starting_structure": "a calculated one from the Alexandria database"}, "values": {"mean_charges_e": {"Cs": 0.81, "Rb": 0.82, "K": 0.84, "I": -0.82}, "mean_basin_volumes_Å3": {"Cs": 42.0, "Rb": 30.8, "K": 24.2, "I": 64.2}}, "ground_state": {"method": "r²SCAN+rVV10", "program": "our DFT code", "energy_above_hull_meV_per_atom": 25, "magnetic_order": "none"}, "notes_on_the_results": {"notes": ["The basins leave out 3% of the cell, where the density is under 0.001 electrons per bohr³."]}, "run_times": {"this_property": ["Our DFT code, r²SCAN+rVV10 single point with Bader charges (12 atoms, 80 k-points): 13 s on 16 vCPUs (AMD EPYC)."]}}